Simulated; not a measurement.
{"formula": "Au5In2Ga", "space_group": "P1", "property": "band gap", "method": {"name": "HSE06, without phonons or spin–orbit coupling", "program": "dft", "known_error": "In our tests HSE06 closed several narrow gaps, of up to 0.3 eV, and an optical one of 0.75 eV. A zero can also be false where the real crystal has a lower symmetry."}, "caution": "The crystal's structure or ground state is in some doubt; see the notes after the results.", "structure": {"cell": {"a": 5.34, "b": 5.416, "c": 6.435, "alpha": 110.84, "beta": 112.47, "gamma": 93.41}, "sites": [["Au", "1a", 0, 0, 0], ["Au", "1a", 0.0358, 0.23, 0.4816], ["Au", "1a", 0.2361, 0.8074, 0.6593], ["Au", "1a", 0.4027, 0.4167, -0.0072], ["Au", "1a", 0.6018, 0.1713, 0.6209], ["In", "1a", -0.0198, 0.5656, 0.1398], ["In", "1a", 0.652, 0.612, 0.5113], ["Ga", "1a", 0.5422, 0.9506, 0.1379]], "relaxed_in": "r²SCAN", "starting_structure": "a calculated one from the Alexandria database"}, "values": {"band_gap_eV": 0.0, "band_gap_with_spin_orbit_eV": null}, "ground_state": {"method": "r²SCAN", "program": "dft", "energy_above_hull_meV_per_atom": 43, "band_gap_eV": 0.0, "band_gap_with_spin_orbit_eV": 0.0, "magnetic_order": "none"}, "notes_on_the_results": {"notes": ["HSE06 with spin–orbit coupling wasn't run, since so plain a metal would have no gap with it either.", "The remaining notes are on the crystal's structure and ground state.", "The crystal's relaxation moved far from the starting structure."]}, "run_times": {"this_property": ["HSE06 single point with band energies (8 atoms, 100 k-points, bands at 8 k-points): 46 s on 16 vCPUs (AMD EPYC)."]}}